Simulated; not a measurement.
{"formula": "YMg2AgAu4", "space_group": "R-3m", "property": "electric field gradients and quadrupole couplings", "method": {"name": "r²SCAN", "program": "dft", "known_error": "These runs use's own PAW data, which differ from the ground state's."}, "notes": ["The gradients are for atoms at rest. Vzz is the tensor's principal value of largest size. A coupling is the size of eQVzz/h, for the isotope's tabulated quadrupole moment Q (Stone, IAEA, INDC(NDS)-0833, 2021). A site's number counts its element's sites in the structure's order.", "Spin–orbit coupling is left out, which can move the gradients at and beside Au. In our tests it moved some heavy elements' by next to nothing, and Bi's in Bi₂Se₃ by over half."], "caution": "Some of these results are doubtful; see the notes after them.", "structure": {"cell": {"a": 4.622, "c": 25.234}, "sites": [["Y", "3a", 0, 0, 0], ["Mg", "6c", 0, 0, 0.2382], ["Ag", "3b", 0, 0, 0.5], ["Au", "6c", 0, 0, 0.1212], ["Au", "6c", 0, 0, 0.3896]], "relaxed_in": "r²SCAN", "starting_structure": "a calculated one from the Alexandria database"}, "values": {"sites": {"Y": {"Vzz_1e21_V_per_m2": -2.11, "asymmetry": 0.0}, "Mg": {"Vzz_1e21_V_per_m2": 1.63, "asymmetry": 0.0, "isotope": "25Mg", "quadrupole_coupling_size_MHz": 7.86, "highest_NQR_line_MHz": 2.36}, "Ag": {"Vzz_1e21_V_per_m2": -0.58, "asymmetry": 0.0}, "Au1": {"Vzz_1e21_V_per_m2": 10.9, "asymmetry": 0.0, "Vzz_axis": "along c (along its bonds to Mg and Y)", "isotope": "197Au", "quadrupole_coupling_size_MHz": 145, "highest_NQR_line_MHz": 72.3}, "Au2": {"Vzz_1e21_V_per_m2": -5.23, "asymmetry": 0.0, "Vzz_axis": "along c (towards a neighbouring Ag)", "isotope": "197Au", "quadrupole_coupling_size_MHz": 69.2, "highest_NQR_line_MHz": 34.6}}}, "ground_state": {"method": "r²SCAN", "program": "dft", "energy_above_hull_meV_per_atom": 93, "magnetic_order": "none"}, "notes_on_the_results": {"notes": ["By Löwdin's projections in the DFT code, Au1's d orbitals hold 9.80 electrons, and dxy + dx²−y² − (dxz + dyz)/2 − dz² is +0.02, with z along the axis of Vzz; Au2's d orbitals hold 9.72 electrons, and dxy + dx²−y² − (dxz + dyz)/2 − dz² is −0.01, with z along the axis of Vzz. These counts move charge from anions to cations, so they compare only between sites with like neighbours, and to about 0.03 electron. A positive imbalance makes Vzz more positive, but uneven p orbitals, which aren't counted, often outweigh it.", "The gradient at Au1 and Au2 is less sure than the known error says. Those of linear gold(I) were 11 to 38% too small, and those of square-planar gold(III) up to 1.9 mm/s off, most of all where the measured one is near zero.", "At Y, Mg and Ag, a coarser mesh of k-points may change the gradient by up to a quarter, or by 0.04 × 10²¹ V/m² where it is small."]}, "run_times": {"this_property": ["r²SCAN single point with electric field gradients (8 atoms, 2,916 k-points): 82 s on 4 vCPUs (Intel Xeon).", "r²SCAN single point with electric field gradients on a coarser k-mesh as a check (8 atoms, 1,372 k-points): 66 s on 4 vCPUs (Intel Xeon).", "r²SCAN single point (8 atoms, 578 k-points): 32 s on 4 vCPUs (Intel Xeon).", "Together these used 12 vCPU-minutes."]}}